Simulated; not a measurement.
{"formula": "Ba3CaLa2Cu6O14", "space_group": "Cmm2", "property": "magnetic ground state among collinear orders", "method": {"name": "r²SCAN", "program": "dft", "known_error": "On oxides and halides that come out as metals without a U in our tests, it told rightly whether a magnet has a net moment or is an antiferromagnet in 25 of 44, and gave moments to 32 of 38 that have no magnetic order. Its competing phases and elements may have used any of our builds. Put on one zero, their energies agreed within 0.13 meV per atom in nine of ten, but about one magnetic run in fifty ended in another state."}, "notes": ["The moments are spins alone, and a site's is that within a sphere whose radius is about 0.4 of its atom's shortest bond.", "A label such as Cu2 counts that element's sites, in the structure's order.", "Without a U, r²SCAN can turn an insulating oxide or halide with moments into a metal.", "r²SCAN can give a metal moments that are too large, or that the real one lacks, and can choose the wrong order."], "caution": "Some of these results are doubtful; see the notes after them.", "structure": {"cell": {"a": 7.649, "b": 7.748, "c": 11.64}, "sites": [["Ba", "2a", 0, 0, 0], ["Ba", "2a", 0, 0, 0.3644], ["Ba", "2b", 0, 0.5, 0.0016], ["Ca", "2b", 0, 0.5, 0.6859], ["La", "2a", 0, 0, 0.6807], ["La", "2b", 0, 0.5, 0.3778], ["Cu", "4c", 0.25, 0.25, 0.1885], ["Cu", "4c", 0.25, 0.25, 0.5333], ["Cu", "4c", 0.25, 0.25, 0.8322], ["O", "4c", 0.25, 0.25, 0.0313], ["O", "4c", 0.25, 0.25, 0.3469], ["O", "4d", 0.2499, 0, 0.8145], ["O", "4d", 0.257, 0, 0.544], ["O", "4d", 0.2825, 0, 0.201], ["O", "4e", 0, 0.2498, 0.8131], ["O", "4e", 0, 0.2578, 0.5407]], "relaxed_in": "r²SCAN", "starting_structure": "a calculated one from the Materials Project"}, "values": {"magnetic_order": "antiferromagnetic", "kind_of_order_is_decided_in_this_method": true, "net_moment_μB_per_formula_unit": 0.0, "site_moments_μB": {"Cu2": [0.39, -0.39], "Cu3": [0.34, -0.34]}, "list_of_orders": [{"order": "the ground state's order (spins opposed in all of the Cu2–Cu3 pairs at 3.48 Å, all of the Cu2–Cu2 pairs at 3.81 Å, all of the Cu3–Cu3 pairs at 3.81 Å and all of the Cu2–Cu2 pairs at 3.88 Å)", "energy_meV_per_magnetic_atom": -13.9}, {"order": "spins opposed in none of the Cu2–Cu3 pairs at 3.48 Å, all of the Cu2–Cu2 pairs at 3.81 Å, all of the Cu3–Cu3 pairs at 3.81 Å and all of the Cu2–Cu2 pairs at 3.88 Å", "energy_meV_per_magnetic_atom": -10.8}, {"order": "parallel spins (0.1 μB on Cu)", "energy_meV_per_magnetic_atom": 0}]}, "ground_state": {"method": "r²SCAN", "program": "dft", "energy_above_hull_meV_per_atom": 21}, "notes_on_the_results": {"notes": ["By their coarse meshes of k-points, the list's energies can be several meV off.", "Spins are opposed in all of the Cu2–Cu3 pairs at 3.48 Å and in all of the Cu2–Cu2 pairs at 3.82 Å. The spins form alternating (112) layers, 2.0 Å apart. The pairs that O bridges at over 140° are Cu–O–Cu at 3.82 Å (167 to 174°) and 3.87 Å (168 to 172°), all opposed.", "This is the lowest state found from nine collinear starts. The list's distances and energies, per magnetic atom, are from rougher runs with fewer k-points, on the structure relaxed from parallel spins. With the two compared states relaxed and with the full k-points, this state lies 17.4 meV per magnetic atom below parallel spins. The list leaves out the state without moments, which lies at +0.3. The atoms that count as magnetic here are 2/3 of the Cu."]}}